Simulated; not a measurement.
{"formula": "Bi4(P2Se6)3", "space_group": "P-1", "property": "electric field gradients and quadrupole couplings", "method": {"name": "r²SCAN+rVV10", "program": "dft", "known_error": "In our tests on 74 crystals, 83 quadrupole couplings of various elements lay typically 10% from the measured ones, and within 25% four times in five, though small ones can be far off."}, "notes": ["The gradients are for atoms at rest. Vzz is the tensor's principal value of largest size. A coupling is the size of eQVzz/h, for the isotope's tabulated quadrupole moment Q (Stone, IAEA, INDC(NDS)-0833, 2021, and for Bi arXiv:2503.19488). A site's number counts its element's sites in the structure's order. The gradients are calculated with harder PAW data than usual, which can change the gradients at elements other than Bi by about a tenth.", "Spin–orbit coupling is left out, which can move the gradients at and beside Bi. In our tests it moved some heavy elements' by next to nothing, and Bi's in Bi₂Se₃ by over half.", "The remaining notes are on the crystal's structure and ground state.", "Without spin–orbit coupling, the gap in r²SCAN+rVV10 of a compound of Pb, Bi or Po can be far wider than the real one, as it is in PbTe and Bi₂Te₃.", "With spin–orbit coupling a gap in r²SCAN+rVV10 is usually too narrow, so it needn't be nearer the real one than the gap without."], "caution": "Some of these results are doubtful; see the notes after them.", "values": {"sites": {"Bi1": {"Vzz_1e21_V_per_m2": -10.8, "asymmetry": 0.42, "Vzz_axis": "at 13° to its shortest bond (to Se)", "isotope": "209Bi", "quadrupole_coupling_size_MHz": 110, "highest_NQR_line_MHz": 18.0}, "Bi2": {"Vzz_1e21_V_per_m2": -17.4, "asymmetry": 0.43, "Vzz_axis": "towards a neighbouring Se", "isotope": "209Bi", "quadrupole_coupling_size_MHz": 178, "highest_NQR_line_MHz": 29.2}, "Bi3": {"Vzz_1e21_V_per_m2": -19.5, "asymmetry": 0.18, "Vzz_axis": "at 21° to its shortest bond (to Se)", "isotope": "209Bi", "quadrupole_coupling_size_MHz": 199, "highest_NQR_line_MHz": 33.2}, "Bi4": {"Vzz_1e21_V_per_m2": -14.8, "asymmetry": 0.8, "Vzz_axis": "towards a neighbouring Se", "isotope": "209Bi", "quadrupole_coupling_size_MHz": 151, "highest_NQR_line_MHz": 23.8}, "P1": {"Vzz_1e21_V_per_m2": 1.36, "asymmetry": 0.88}, "P2": {"Vzz_1e21_V_per_m2": -1.31, "asymmetry": 0.8}, "P3": {"Vzz_1e21_V_per_m2": 1.56, "asymmetry": 0.47}, "P4": {"Vzz_1e21_V_per_m2": -0.8, "asymmetry": 0.7}, "P5": {"Vzz_1e21_V_per_m2": -0.61, "asymmetry": 0.63}, "P6": {"Vzz_1e21_V_per_m2": -0.86, "asymmetry": 0.36}, "Se1": {"Vzz_1e21_V_per_m2": 40.2, "asymmetry": 0.73}, "Se2": {"Vzz_1e21_V_per_m2": 43.7, "asymmetry": 0.54}, "Se3": {"Vzz_1e21_V_per_m2": 43.6, "asymmetry": 0.86}, "Se4": {"Vzz_1e21_V_per_m2": 44.2, "asymmetry": 0.49}, "Se5": {"Vzz_1e21_V_per_m2": 40.4, "asymmetry": 0.64}, "Se6": {"Vzz_1e21_V_per_m2": 41.7, "asymmetry": 0.63}, "Se7": {"Vzz_1e21_V_per_m2": -40.4, "asymmetry": 0.84}, "Se8": {"Vzz_1e21_V_per_m2": 35.0, "asymmetry": 0.48}, "Se9": {"Vzz_1e21_V_per_m2": 41.3, "asymmetry": 0.04}, "Se10": {"Vzz_1e21_V_per_m2": 41.2, "asymmetry": 0.19}, "Se11": {"Vzz_1e21_V_per_m2": 43.5, "asymmetry": 0.64}, "Se12": {"Vzz_1e21_V_per_m2": 40.3, "asymmetry": 0.59}, "Se13": {"Vzz_1e21_V_per_m2": 38.3, "asymmetry": 0.39}, "Se14": {"Vzz_1e21_V_per_m2": 40.1, "asymmetry": 0.49}, "Se15": {"Vzz_1e21_V_per_m2": -41.9, "asymmetry": 0.88}, "Se16": {"Vzz_1e21_V_per_m2": 42.8, "asymmetry": 0.92}, "Se17": {"Vzz_1e21_V_per_m2": 41.4, "asymmetry": 0.66}, "Se18": {"Vzz_1e21_V_per_m2": 44.9, "asymmetry": 0.49}}}, "structure": {"cell": {"a": 6.796, "b": 12.261, "c": 17.899, "alpha": 93.81, "beta": 90.43, "gamma": 91.58}, "sites": [["Bi", "2i", 0.0211, 0.1001, 0.1128], ["Bi", "2i", 0.0664, 0.4673, 0.8108], ["Bi", "2i", 0.4317, 0.9721, 0.3103], ["Bi", "2i", 0.4704, 0.6053, 0.6158], ["P", "2i", 0.0525, 0.1647, 0.7716], ["P", "2i", 0.0611, 0.4894, 0.4423], ["P", "2i", 0.0732, 0.8248, 0.113], ["P", "2i", 0.4278, 0.4131, 0.1512], ["P", "2i", 0.4308, 0.0792, 0.4872], ["P", "2i", 0.4523, 0.7468, 0.8197], ["Se", "2i", 0.1168, 0.9888, 0.7494], ["Se", "2i", 0.1203, 0.3179, 0.4193], ["Se", "2i", 0.1432, 0.6553, 0.0835], ["Se", "2i", 0.155, 0.3782, 0.0861], ["Se", "2i", 0.1593, 0.4362, 0.6271], ["Se", "2i", 0.1725, 0.7771, 0.3009], ["Se", "2i", 0.1651, 0.0294, 0.4216], ["Se", "2i", 0.1677, 0.1043, 0.9519], ["Se", "2i", 0.1986, 0.7008, 0.7463], ["Se", "2i", 0.3009, 0.1887, 0.244], ["Se", "2i", 0.3144, 0.2706, 0.779], ["Se", "2i", 0.3273, 0.9396, 0.114], ["Se", "2i", 0.3344, 0.5949, 0.446], ["Se", "2i", 0.3514, 0.8501, 0.5869], ["Se", "2i", 0.3552, 0.5102, 0.9203], ["Se", "2i", 0.3643, 0.1668, 0.5938], ["Se", "2i", 0.3753, 0.5095, 0.258], ["Se", "2i", 0.3886, 0.8322, 0.9267]], "relaxed_in": "r²SCAN+rVV10", "starting_structure": "a measured one from the Crystallography Open Database"}, "ground_state": {"method": "r²SCAN+rVV10", "program": "dft", "energy_above_hull_meV_per_atom": 0, "magnetic_order": "none"}, "notes_on_the_results": {"notes": ["By Löwdin's projections, Bi2's p orbital along the axis of Vzz holds 0.78 electrons, and the two across it 0.75 each on average; Bi3's p orbital along the axis of Vzz holds 0.79 electrons, and the two across it 0.75 each on average; Bi4's p orbital along the axis of Vzz holds 0.77 electrons, and the two across it 0.74 each on average. These counts move charge from anions to cations, so they compare only between sites with like neighbours, and to about 0.03 electron. In our tests an imbalance of under 0.2 electron followed the gradient poorly.", "Where the asymmetry is near 1, Vzz's sign and axis say little.", "The remaining notes are on the crystal's structure and ground state.", "The ground state's band edges weren't searched for again with spin–orbit coupling, so its gap with that may be too wide."]}, "run_times": {"this_property": ["r²SCAN+rVV10 single point with electric field gradients (56 atoms, 30 k-points, 800 eV cutoff): 11 min on 16 vCPUs (AMD EPYC).", "r²SCAN+rVV10 single point (56 atoms, 30 k-points): 3.1 min on 16 vCPUs (AMD EPYC).", "Together these used 3.9 vCPU-hours."]}}